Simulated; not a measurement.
{"formula": "Ni2O(PO4)", "space_group": "Pnma", "property": "electric field gradients and quadrupole couplings", "method": {"name": "r²SCAN+U (U = 2.4 eV on Ni)", "program": "our DFT code", "known_error": "In our tests on 74 crystals, none a known magnet or with a U, 83 quadrupole couplings lay typically 10% from the measured ones, but small ones can be far off, and in four salts with nearly degenerate d orbitals Fe's Mössbauer splittings were mostly 1.6 to 3 times too large."}, "notes": ["The gradients are for atoms at rest. Vzz is the tensor's principal value of largest size. A coupling is the size of eQVzz/h, for the isotope's tabulated quadrupole moment Q (Stone, IAEA, INDC(NDS)-0833, 2021). A site's number counts its element's sites in the structure's order.", "The gradients are those of the magnetic state, whose order, uneven filling of the orbitals or slight distortion can give a site a gradient or an asymmetry that the structure's symmetry forbids. Where it makes a site's atoms differ, the largest is given. An NQR line leaves out the hyperfine field of that order, which would split it.", "The remaining notes are on the crystal's structure and ground state.", "r²SCAN+U can choose the wrong magnetic order, or give one to a crystal that really has none."], "caution": "Some of these results are doubtful; see the notes after them.", "values": {"sites": {"Ni1": {"Vzz_1e21_V_per_m2": 2.66, "asymmetry": 0.51, "isotope": "61Ni", "quadrupole_coupling_size_MHz": 10.4, "highest_NQR_line_MHz": 5.42}, "Ni2": {"Vzz_1e21_V_per_m2": 2.63, "asymmetry": 0.71, "isotope": "61Ni", "quadrupole_coupling_size_MHz": 10.3, "highest_NQR_line_MHz": 5.57}, "P": {"Vzz_1e21_V_per_m2": -3.18, "asymmetry": 0.03}, "O1": {"Vzz_1e21_V_per_m2": 9.99, "asymmetry": 0.17, "Vzz_axis": "towards a neighbouring P", "isotope": "17O", "quadrupole_coupling_size_MHz": 6.18, "highest_NQR_line_MHz": 1.84}, "O2": {"Vzz_1e21_V_per_m2": 8.21, "asymmetry": 0.54, "Vzz_axis": "towards a neighbouring P", "isotope": "17O", "quadrupole_coupling_size_MHz": 5.08, "highest_NQR_line_MHz": 1.45}, "O3": {"Vzz_1e21_V_per_m2": 5.94, "asymmetry": 0.02, "Vzz_axis": "at 13° to its shortest bond (to Ni)", "isotope": "17O", "quadrupole_coupling_size_MHz": 3.68, "highest_NQR_line_MHz": 1.1}, "O4": {"Vzz_1e21_V_per_m2": -9.97, "asymmetry": 0.87, "Vzz_axis": "at 85° to its shortest bond (to P)", "isotope": "17O", "quadrupole_coupling_size_MHz": 6.17, "highest_NQR_line_MHz": 1.67}}}, "structure": {"cell": {"a": 7.066, "b": 6.257, "c": 7.472}, "sites": [["Ni", "4a", 0, 0, 0], ["Ni", "4c", 0.141, 0.25, 0.2765], ["P", "4c", 0.379, 0.25, 0.8616], ["O", "4c", 0.0525, 0.25, 0.5244], ["O", "4c", 0.1951, 0.25, 0.9766], ["O", "4c", 0.3977, 0.25, 0.36], ["O", "8d", 0.1321, 0.5557, 0.2336]], "relaxed_in": "r²SCAN+U (U = 2.4 eV on Ni)", "starting_structure": "a calculated one from the Materials Project"}, "ground_state": {"method": "r²SCAN+U", "program": "our DFT code", "energy_above_hull_meV_per_atom": 47, "magnetic_order": "ferromagnetic"}, "notes_on_the_results": {"notes": ["By Löwdin's projections, O1's p orbital along the axis of Vzz holds 1.57 electrons, and the two across it 1.79 each on average; O2's p orbital along the axis of Vzz holds 1.58 electrons, and the two across it 1.80 each on average; O4's p orbital along the axis of Vzz holds 1.85 electrons, and the two across it 1.64 each on average. These counts move charge from anions to cations, so they compare only between sites with like neighbours, and to about 0.03 electron. In our tests such counts followed large changes of a gradient, but not always those of about 10%.", "The gradient at Ni1 and Ni2 is less sure than the known error says. In our repeats of gradients over 0.3 × 10²¹ V/m² that passed our other checks, our DFT code's and VASP's sizes differed by over a quarter at 17 of 48 sites of Ni and 12 of 44 of Ir, against 4% of all others.", "At Ni1, Ni2 and P, a coarser mesh of k-points may change the gradient by up to a quarter, or by 0.04 × 10²¹ V/m² where it is small.", "Where the asymmetry is near 1, Vzz's sign and axis say little.", "The remaining notes are on the crystal's structure and ground state.", "Another structure of this formula, one from the Materials Project in space group I4_1/amd, lies 14 meV per atom below the crystal.", "The gap depends on the magnetic order: on the k-points of the final runs in r²SCAN+U, an order with opposed spins at +6.3 meV per Ni has a gap of about 0.3 eV, where the given order has none.", "The electrons with a U may settle in several states, and this is the lowest that a search found in this cell.", "The crystal comes out as a metal with its U, which suits insulators: a U favours moments, and an order of charges or orbitals that would open a gap can be missed."]}, "run_times": {"this_property": ["Our DFT code, r²SCAN+U single point with electric field gradients, 2 runs (32 atoms, spin-polarised): 47 s (160 k-points) and 74 s (300 k-points) on 16 vCPUs (AMD EPYC).", "Our DFT code, r²SCAN+U single point (32 atoms, 256 k-points, spin-polarised): 3.2 min on 16 vCPUs (Intel Xeon).", "Together these used 84 vCPU-minutes."]}}